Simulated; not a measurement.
{"material": "Ag(111) on TiSi(110) (FeB structure)", "family": "metal films on silicides and a germanide", "design": {"metal": "Ag(111)", "substrate": "TiSi(110)"}, "interface": "Ag(111) on TiSi(110) (FeB structure)", "metal_structure": "fcc", "model": "A clean film on a clean face, at 0 K. It is strained to a common cell with at least six of its atoms to a layer, and never to a smaller one or a multiple of that, even where the two lattices match, so it usually meets the face at many different sites. The work of adhesion is the work to part them, or twice the metal's surface energy if that is less. The contact angle follows from it by the Young–Dupré equation.", "method": "r²SCAN+rVV10 with PAW at 450 eV, in the DFT code. The learned potential PET-MAD searched for the face's reconstruction and the film's placing, and DFT relaxed the lowest that it found, with the ceramic's lower half held and the film's outer layers rigid. There is no dipole correction. Each material's crystal and surface energy, and an insulator's band edges, were calculated once beforehand, and aren't among this design's timed runs.", "check_against_measurements": {"summary": "No measurement of wetting was found for these crystals, so the values are unchecked. On insulating oxides and halides, the same method's changes were 0.73 J/m² off, against 0.84 for predicting none.", "properties": {}}, "work_of_adhesion_J_per_m2": 2.0, "work_to_part_J_per_m2": 2.0, "work_to_part_before_sides_relax_J_per_m2": 2.24, "work_to_part_by_PET_MAD_J_per_m2": 1.68, "given_back_as_sides_relax_J_per_m2": {"film": 0.19, "ceramic": 0.06}, "contact_angle_degrees": 52, "metal_surface_energy_J_per_m2": 1.24, "ceramic_surface_energy_mean_of_both_faces_J_per_m2": 2.13, "first_layer_above_highest_ceramic_atom_angstrom": 1.93, "first_layer_to_nearest_ceramic_atom": {"Ag–Ti": {"least_angstrom": 2.64, "mean_angstrom": 2.95, "film_atoms": 10, "film_atoms_near_the_least": 6, "near_means_within_angstrom": 0.35}, "Ag–Si": {"least_angstrom": 2.56, "mean_angstrom": 2.64, "film_atoms": 10, "film_atoms_near_the_least": 10, "near_means_within_angstrom": 0.35}}, "in_the_top_angstrom_of_a_cell_of_the_bare_face": "2 Ti and 2 Si", "area_angstrom2": 74.1, "film_principal_strains": [0.0321, -0.0019], "angle_as_laid_between_film_shortest_in_plane_bond_and_face_shortest_repeat_degrees": 30.8, "k_mesh": [5, 2, 1], "crystals": ["TiSi is indexed in Pnma, with a = 6.490 Å, b = 3.627 Å, c = 4.982 Å, as DFT relaxed it. It started from the Materials Project's entry mp-7092, which PET-MAD relaxed first."], "structure_relaxed_by_PET_MAD": {"cell_angstrom": [[0.0, 4.982, 0.0], [-14.871, 0.0, 0.0], [0.0, 0.0, 28.577]], "elements": ["Ti", "Ti", "Si", "Si", "Si", "Si", "Ti", "Ti", "Ti", "Ti", "Si", "Si", "Si", "Si", "Ti", "Ti", "Ti", "Ti", "Si", "Si", "Si", "Si", "Ti", "Ti", "Ti", "Ti", "Si", "Si", "Si", "Si", "Ti", "Ti", "Ti", "Ti", "Si", "Si", "Si", "Si", "Ti", "Ti", "Ti", "Ti", "Si", "Si", "Si", "Si", "Ti", "Ti", "Ag", "Ag", "Ag", "Ag", "Ag", "Ag", "Ag", "Ag", "Ag", "Ag", "Ag", "Ag", "Ag", "Ag", "Ag", "Ag", "Ag", "Ag", "Ag", "Ag", "Ag", "Ag", "Ag", "Ag", "Ag", "Ag", "Ag", "Ag", "Ag", "Ag", "Ag", "Ag", "Ag", "Ag", "Ag", "Ag", "Ag", "Ag", "Ag", "Ag"], "positions_angstrom": [[-4.183, 0.537, 5.5], [-11.619, 0.537, 5.5], [-3.343, 3.033, 5.557], [-10.778, 3.033, 5.557], [-6.635, 0.743, 5.789], [-14.07, 0.743, 5.789], [-5.826, 3.125, 6.436], [-13.261, 3.125, 6.436], [-1.314, 1.878, 6.877], [-8.749, 1.878, 6.877], [-0.588, 4.31, 7.066], [-8.023, 4.31, 7.066], [-3.753, 1.825, 7.554], [-11.188, 1.825, 7.554], [-3.01, 4.371, 7.901], [-10.446, 4.371, 7.901], [-5.887, 0.645, 8.375], [-13.323, 0.645, 8.375], [-5.128, 3.234, 8.849], [-12.563, 3.234, 8.849], [-0.9, 0.722, 9.093], [-8.335, 0.722, 9.093], [-0.153, 3.131, 9.51], [-7.588, 3.131, 9.51], [-2.999, 1.872, 10.036], [-10.442, 1.867, 10.02], [-2.266, 4.296, 10.44], [-9.721, 4.307, 10.378], [-5.448, 1.759, 10.682], [-12.895, 1.737, 10.666], [-4.7, 4.355, 11.161], [-12.136, 4.331, 11.162], [-0.16, 0.62, 11.576], [-7.589, 0.646, 11.54], [-6.864, 3.186, 11.915], [-14.308, 3.152, 11.922], [-2.591, 0.745, 12.418], [-9.973, 0.703, 12.409], [-1.857, 3.18, 12.768], [-9.299, 3.15, 12.565], [-4.811, 1.918, 13.166], [-12.178, 1.84, 13.117], [-4.014, 4.352, 13.757], [-11.323, 4.242, 13.747], [-7.404, 1.946, 13.93], [-14.669, 1.866, 13.934], [-6.541, 4.485, 13.942], [-13.826, 4.387, 13.939], [-3.326, 3.026, 15.893], [-1.85, 0.611, 15.264], [-6.255, 2.97, 16.167], [-4.78, 0.555, 16.026], [-9.279, 3.137, 15.631], [-7.874, 0.594, 16.138], [-12.3, 3.156, 16.031], [-10.818, 0.674, 15.906], [-15.363, 3.209, 16.048], [-13.814, 0.76, 16.234], [-3.3, -0.221, 18.308], [-1.883, 2.262, 18.303], [-6.302, -0.181, 18.384], [-4.777, 2.276, 18.406], [-9.349, -0.198, 18.342], [-7.862, 2.334, 18.4], [-12.256, -0.141, 18.392], [-10.762, 2.321, 18.281], [-15.308, -0.167, 18.379], [-13.769, 2.393, 18.444], [-3.35, 1.532, 20.724], [-1.863, -0.959, 20.724], [-6.324, 1.532, 20.724], [-4.837, -0.959, 20.724], [-9.298, 1.532, 20.724], [-7.811, -0.959, 20.724], [-12.272, 1.532, 20.724], [-10.785, -0.959, 20.724], [-15.246, 1.532, 20.724], [-13.759, -0.959, 20.724], [-3.35, 3.192, 23.077], [-1.863, 0.701, 23.077], [-6.324, 3.192, 23.077], [-4.837, 0.701, 23.077], [-9.298, 3.192, 23.077], [-7.811, 0.701, 23.077], [-12.272, 3.192, 23.077], [-10.785, 0.701, 23.077], [-15.246, 3.192, 23.077], [-13.759, 0.701, 23.077]]}, "structure_relaxed_by_DFT": {"cell_angstrom": [[0.0, 4.982, 0.0], [-14.871, 0.0, 0.0], [0.0, 0.0, 28.577]], "elements": ["Ti", "Ti", "Si", "Si", "Si", "Si", "Ti", "Ti", "Ti", "Ti", "Si", "Si", "Si", "Si", "Ti", "Ti", "Ti", "Ti", "Si", "Si", "Si", "Si", "Ti", "Ti", "Ti", "Ti", "Si", "Si", "Si", "Si", "Ti", "Ti", "Ti", "Ti", "Si", "Si", "Si", "Si", "Ti", "Ti", "Ti", "Ti", "Si", "Si", "Si", "Si", "Ti", "Ti", "Ag", "Ag", "Ag", "Ag", "Ag", "Ag", "Ag", "Ag", "Ag", "Ag", "Ag", "Ag", "Ag", "Ag", "Ag", "Ag", "Ag", "Ag", "Ag", "Ag", "Ag", "Ag", "Ag", "Ag", "Ag", "Ag", "Ag", "Ag", "Ag", "Ag", "Ag", "Ag", "Ag", "Ag", "Ag", "Ag", "Ag", "Ag", "Ag", "Ag"], "positions_angstrom": [[-4.183, 0.537, 5.5], [-11.619, 0.537, 5.5], [-3.343, 3.033, 5.557], [-10.778, 3.033, 5.557], [-6.635, 0.743, 5.789], [-14.07, 0.743, 5.789], [-5.826, 3.125, 6.436], [-13.261, 3.125, 6.436], [-1.314, 1.878, 6.877], [-8.749, 1.878, 6.877], [-0.588, 4.31, 7.066], [-8.023, 4.31, 7.066], [-3.753, 1.825, 7.554], [-11.188, 1.825, 7.554], [-3.01, 4.371, 7.901], [-10.446, 4.371, 7.901], [-5.887, 0.645, 8.375], [-13.323, 0.645, 8.375], [-5.128, 3.234, 8.849], [-12.563, 3.234, 8.849], [-0.9, 0.722, 9.093], [-8.335, 0.722, 9.093], [-0.153, 3.131, 9.51], [-7.588, 3.131, 9.51], [-3.009, 1.87, 10.026], [-10.451, 1.868, 10.009], [-2.271, 4.296, 10.442], [-9.725, 4.315, 10.386], [-5.469, 1.756, 10.679], [-12.915, 1.737, 10.664], [-4.721, 4.346, 11.16], [-12.16, 4.324, 11.151], [-0.186, 0.609, 11.585], [-7.611, 0.634, 11.55], [-6.878, 3.17, 11.911], [-14.324, 3.138, 11.914], [-2.622, 0.739, 12.418], [-10.005, 0.699, 12.408], [-1.872, 3.17, 12.749], [-9.311, 3.14, 12.55], [-4.846, 1.91, 13.164], [-12.218, 1.826, 13.12], [-4.026, 4.313, 13.745], [-11.332, 4.214, 13.735], [-7.439, 1.927, 13.914], [-14.709, 1.863, 13.916], [-6.558, 4.474, 13.938], [-13.835, 4.382, 13.927], [-3.305, 2.978, 15.81], [-1.836, 0.572, 15.209], [-6.229, 2.907, 16.09], [-4.753, 0.512, 15.954], [-9.273, 3.121, 15.571], [-7.891, 0.556, 16.095], [-12.285, 3.153, 15.97], [-10.818, 0.667, 15.84], [-15.37, 3.211, 15.992], [-13.808, 0.784, 16.17], [-3.292, -0.235, 18.221], [-1.882, 2.259, 18.229], [-6.292, -0.203, 18.277], [-4.764, 2.252, 18.306], [-9.36, -0.209, 18.266], [-7.858, 2.331, 18.306], [-12.257, -0.138, 18.292], [-10.752, 2.31, 18.198], [-15.299, -0.159, 18.284], [-13.761, 2.412, 18.352], [-3.348, 1.529, 20.6], [-1.861, -0.962, 20.6], [-6.323, 1.529, 20.6], [-4.836, -0.962, 20.6], [-9.297, 1.529, 20.6], [-7.81, -0.962, 20.6], [-12.271, 1.529, 20.6], [-10.784, -0.962, 20.6], [-15.245, 1.529, 20.6], [-13.758, -0.962, 20.6], [-3.348, 3.19, 22.953], [-1.861, 0.699, 22.953], [-6.322, 3.19, 22.953], [-4.836, 0.699, 22.953], [-9.297, 3.19, 22.953], [-7.81, 0.699, 22.953], [-12.271, 3.19, 22.953], [-10.784, 0.699, 22.953], [-15.245, 3.19, 22.953], [-13.758, 0.699, 22.953]]}, "run_times": ["search of a film's placings with PET-MAD (88 atoms): 56 s on 16 vCPUs (AMD EPYC).", "r²SCAN+rVV10 relaxation of a slab, 5 runs (40 to 88 atoms): 44 to 385 s each on 16 vCPUs (AMD EPYC, Intel Xeon)."]}